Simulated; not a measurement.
{"formula": "V5W3O20", "space_group": "P1", "property": "piezoelectric response", "method": {"name": "r²SCAN+U (U = 1 eV on V and 3 eV on W), from the Berry phases and stresses of strained cells, the Born charges and the vibrations at Γ, at 0 K, with those charges from Berry phases, and with the electronic permittivity in HSE06, in its magnetic order", "program": "dft", "known_error": "In our tests of r²SCAN on three crystals like wurtzite, d₃₃ was 2 to 20% from the measured one, and a soft crystal's coefficients, or those whose electrons' and atoms' parts largely cancel, can be much further off; none of those tests was on a magnet."}, "notes": ["Perturbation theory here doesn't take r²SCAN with spin, so the electronic permittivity, on which k² and g rest in part, is HSE06's. In our tests HSE06's electronic permittivity was 5% below the measured one in MnO, and 7 to 25% below PBEsol+U's in four oxides.", "The coefficients are the independent ones of one domain, in Voigt's notation, with x along a and y in the plane of a and b. e is for a held strain, and d for a free crystal. Both change sign in the inverted crystal.", "The values leave out spin–orbit coupling.", "The remaining notes are on the crystal's structure and ground state.", "r²SCAN+U can choose the wrong magnetic order, or give one to a crystal that really has none.", "A U can give moments to a compound with one d electron that really has none, as it does the metal SrVO₃, and VO₂, whose ions really pair."], "caution": "The crystal's structure or ground state is in some doubt; see the notes after the results.", "values": {"largest_longitudinal_e_C_per_m2": 1.12, "largest_longitudinal_d_pC_per_N": 7.5, "largest_shear_d_pC_per_N": 14.3, "size_of_hydrostatic_d_pC_per_N": 1.6, "largest_longitudinal_g_mV_m_per_N": 52.0, "largest_thickness_coupling_k2_percent": 2.8, "largest_shear_thickness_coupling_k2_percent": 5.1, "largest_clamped_film_e31f_C_per_m2": 0.68, "largest_harvesting_figure_GPa": 3.7, "e_C_per_m2": {"e11": -0.23, "e12": 0.08, "e13": 0.05, "e14": 0.01, "e15": 0.0, "e16": 0.0, "e21": 0.18, "e22": -0.84, "e23": -0.68, "e24": 0.33, "e25": 0.01, "e26": -0.2, "e31": -0.17, "e32": 0.25, "e33": 0.42, "e34": -0.04, "e35": -0.02, "e36": 0.02}, "d_pC_per_N": {"d11": -2.8, "d12": 0.6, "d13": 1.1, "d14": 0.1, "d15": -0.1, "d16": 0.0, "d21": 5.6, "d22": -2.8, "d23": -4.0, "d24": 9.2, "d25": 0.3, "d26": -3.6, "d31": -3.8, "d32": 0.6, "d33": 3.1, "d34": -1.2, "d35": -0.2, "d36": 0.4}}, "structure": {"cell": {"a": 3.942, "b": 7.429, "c": 12.673, "alpha": 73.14, "beta": 89.31, "gamma": 89.91}, "sites": [["V", "1a", 0, 0, 0], ["V", "1a", 0.0118, 0.5112, 0.9829], ["V", "1a", 0.0206, 0.0081, 0.4862], ["V", "1a", 0.8245, 0.3417, 0.8028], ["V", "1a", 0.8318, 0.8564, 0.2914], ["W", "1a", 0.8414, 0.8564, 0.7863], ["W", "1a", 0.8494, 0.3599, 0.2839], ["W", "1a", 0.9937, 0.5047, 0.5007], ["O", "1a", 0.3986, 0.8546, 0.7892], ["O", "1a", 0.4048, 0.3576, 0.2916], ["O", "1a", 0.4067, 0.0088, 0.9874], ["O", "1a", 0.4238, 0.3529, 0.7936], ["O", "1a", 0.4251, 0.857, 0.29], ["O", "1a", 0.4179, 0.507, 0.9887], ["O", "1a", 0.4264, 0.0067, 0.4909], ["O", "1a", 0.438, 0.5054, 0.4963], ["O", "1a", 0.9097, 0.0988, 0.8083], ["O", "1a", 0.9094, 0.2671, 0.9533], ["O", "1a", 0.915, 0.5886, 0.8207], ["O", "1a", 0.9122, 0.4328, 0.1404], ["O", "1a", 0.9168, 0.7842, 0.9524], ["O", "1a", 0.9157, 0.9225, 0.6413], ["O", "1a", 0.9227, 0.7666, 0.4573], ["O", "1a", 0.9228, 0.2787, 0.4628], ["O", "1a", 0.9239, 0.5837, 0.3253], ["O", "1a", 0.9273, 0.4377, 0.6468], ["O", "1a", 0.9268, 0.9329, 0.1365], ["O", "1a", 0.926, 0.0974, 0.3239]], "relaxed_in": "r²SCAN+U (U = 1 eV on V and 3 eV on W)", "starting_structure": "a calculated one from the Alexandria database"}, "ground_state": {"method": "r²SCAN+U", "program": "dft", "energy_above_hull_meV_per_atom": 26, "magnetic_order": "ferromagnetic", "kind_of_order_is_decided_in_this_method": false}, "notes_on_the_results": {"notes": ["Elastic constants, with the atoms free and no field: C₁₁ = 129, C₁₂ = 68.6, C₁₃ = 88.7, C₂₂ = 291, C₂₃ = 108, C₃₃ = 221, C₄₄ = 36.7, C₅₅ = 58.0 and C₆₆ = 56.3 GPa, among others.", "The longitudinal e is largest in size along (x, y, z) = (−0.07, −0.87, 0.49), at +1.12 C/m². Of that, +0.01 comes from the electrons with the atoms held, and +1.11 from the atoms' shifts.", "A plate's most nearly longitudinal thickness vibration has a coupling k² of up to 2.8%, with the plate's normal along (x, y, z) = (−0.08, −0.69, 0.72). Along it, the static permittivity with the cell held is 19.2, and the stiffness against stretching is 216 GPa. A shear thickness vibration's k² is up to 5.1%, with the normal along (x, y, z) = (0.68, −0.47, 0.56). Its motion is along (x, y, z) = (0.78, 0.11, −0.62), with an e of 0.51 C/m² in size and a stiffness at zero field of 40.1 GPa. The static permittivity along that normal is 13.3.", "In a film that its substrate holds in the plane, the transverse coefficient e₃₁,f, which is the charge on its faces for a stretch in the plane, is up to 0.68 C/m² in size, with the film's normal along (x, y, z) = (−0.65, 0.75, 0.06). With that normal, e₃₁,f is −0.68 C/m² for a stretch along (x, y, z) = (−0.25, −0.29, 0.92), against +0.01 for one across that. Of the −0.68, −0.03 comes from the electrons with the atoms held, and −0.65 from the atoms' shifts. The harvesting figure e₃₁,f²/ε is up to 3.7 GPa, with the normal along (x, y, z) = (0.88, −0.46, 0.08), where e₃₁,f is 0.62 C/m² in size and the film's relative permittivity is 11.9.", "In size, the largest longitudinal d is 7.5 pC/N, along (x, y, z) = (−0.05, −0.75, 0.66). The largest voltage coefficient g of a plate with electrodes on its faces, which is d over the free crystal's permittivity, both along its normal, is 52.0 mV m/N, along (x, y, z) = (0.97, −0.18, 0.18). The largest shear coefficient of any cut is 14.3 pC/N in size, with the field along (x, y, z) = (0.53, −0.74, 0.42), and the shear in a plane that contains the field. The hydrostatic coefficient, which is the polarisation that an equal pressure on all sides gives, is 1.6 pC/N in size.", "For comparison, the crystal was relaxed again and calculated wholly in PBEsol, with a U of 2.4 eV on V and 6.2 eV on W. Its volume there is 0.8% smaller. Its gap on the k-mesh is then 0.70 eV. That gives a largest longitudinal e of 1.12 C/m² and d of 7.5 pC/N. That relaxation, and any run in PBEsol with phonons or Berry phases, count in this record's times, but not in its values.", "The remaining notes are on the crystal's structure and ground state.", "The magnetic order is undecided, since the lowest states are too close to rank with confidence.", "The gap depends on the order: in r²SCAN+U and on the same k-points, another state, with opposed spins and no net moment, has a gap that is 0.13 eV wider."]}, "run_times": {"this_property": ["r²SCAN+U finite-difference Γ-point phonons with their ground state (28 atoms, 140 k-points, spin-polarised): 84 min on 16 vCPUs (AMD EPYC).", "r²SCAN+U single point with Berry-phase polarisation, 182 runs (28 atoms, spin-polarised): from 57 s (150 k-points) to 7.4 min (288 k-points) on 16 vCPUs, summing to 6.2 h.", "HSE06 single point (28 atoms, 30 k-points, spin-polarised): 15 min on 16 vCPUs (AMD EPYC).", "HSE06 DFPT permittivity and Born charges with their ground state (28 atoms, 30 k-points, further k-points of its own for the field's response, spin-polarised): 13 min on 32 vCPUs (AMD EPYC).", "PBEsol+U single point, 4 runs (28 atoms, spin-polarised): from 12 s (30 k-points) to 78 s (140 k-points) on 16 vCPUs, summing to 2.6 min.", "PBEsol+U search for the lowest filling of the orbitals (28 atoms, 8 k-points, spin-polarised, light settings): 34 s on 4 vCPUs (Intel Xeon).", "PBEsol+U relaxation (28 atoms, 60 k-points, spin-polarised, 9 steps): 3.9 min on 16 vCPUs (Intel Xeon).", "PBEsol+U single point with band energies, 3 runs (28 atoms, 140 k-points, spin-polarised): from 44 s (bands at 15 k-points) to 2.1 min (bands at 201 k-points) on 16 vCPUs (AMD EPYC), summing to 3.7 min.", "PBEsol+U DFPT Γ-point phonons, permittivity and Born charges with their ground state (28 atoms, 80 k-points, further k-points of its own for the field's response, spin-polarised): 34 min on 16 vCPUs (Intel Xeon).", "PBEsol+U single point with Berry-phase polarisation, 13 runs (28 atoms, 288 k-points, spin-polarised): 80 s to 5.1 min each on 16 vCPUs, summing to 40 min.", "Together these used 155 vCPU-hours."]}}